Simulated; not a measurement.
{"formula": "Ni6Au2NS", "space_group": "R-3m", "property": "optical response and colour of a metal", "method": {"name": "r²SCAN", "program": "dft", "known_error": "In our tests on 21 metals, its reflectance near 633 nm missed the measured one by 4 percentage points in the median, but by 19 to 28 in copper, TiN and AuAl₂, and in an earlier test by 38 in VN."}, "notes": ["The spectrum is that of independent particles, without local fields or spin–orbit coupling. The free electrons' damping isn't calculated, but taken as 0.1 eV. The transitions between bands are smeared by 0.1 eV, and their lifetimes, which would smooth peaks and dips, are left out.", "A reflectance is a flat surface's at normal incidence, and the colour is that of its mirror reflection in daylight. They and ε are means over polarisations. The film is free-standing and has that mean ε, and the sunlight is AM1.5G. The sphere is far smaller than the wavelength, and a value for a range is a mean over photon energy. The dip is the lowest clear local minimum from 390 to 750 nm, and its place is only rough.", "r²SCAN puts the filled d bands of Au too high, so any transitions from them begin too low, in a true metal by some tenths of an eV.", "The lowest plasmon is taken as the first energy at which ε₁ rises through zero with an ε₂ under 2, or under 5 if that zero is sharp."], "structure": {"cell": {"a": 5.437, "c": 14.328}, "sites": [["Ni", "18h", 0.1654, 0.8346, 0.071], ["Au", "6c", 0, 0, 0.2402], ["N", "3a", 0, 0, 0], ["S", "3b", 0, 0, 0.5]], "relaxed_in": "r²SCAN", "starting_structure": "a calculated one from the Alexandria database"}, "values": {"unscreened_plasma_energy_of_free_electrons_eV": 2.9, "least_unscreened_plasma_energy_over_polarisations_eV": 2.42, "polarisation_of_plasmon_and_onset": "across c", "lowest_plasmon_eV": null, "interband_onset_eV": null, "reflectance_percent": {"450 nm": 39, "550 nm": 41, "633 nm": 44, "650 nm": 45}, "permittivity_at_633_nm": {"ε1": 1.3, "ε2": 12}, "dip_in_reflectance": {"wavelength_nm": 470, "reflectance_percent": 39}, "interband_ε2": {"0.5 eV": 63, "0.75 eV": 49, "1 eV": 24, "1.25 eV": 21, "1.5 eV": 19, "2 eV": 12, "3 eV": 12, "5 eV": 9.0}, "colour_CIELAB": {"L*": 70, "a*": 1, "b*": 2, "C*": 2}, "sunlight_absorbed_by_an_opaque_piece_percent": 49, "daylight_through_a_10_nm_film_percent": 36, "width_of_hyperbolic_range_eV": 0.0, "absorption_of_a_small_sphere_in_water_um2_per_um3": {"400 to 700 nm": 16, "700 to 1350 nm": 7.3}, "mean_interband_ε2_from_800_to_2500_nm": 34}, "ground_state": {"method": "r²SCAN", "program": "dft", "energy_above_hull_meV_per_atom": 74, "magnetic_order": "none"}, "notes_on_the_results": {"notes": ["The free electrons' plasma energy is 2.90 eV (3.1 across c and 2.4 along c). The plasmon is given for light polarised across c, where the crystal conducts best. That polarisation's ε₁ first rises through zero at 1.24 eV, but with an ε₂ of 19 that is too damped to count as a plasmon. That polarisation has no plasmon up to 24 eV.", "For light polarised across c, the ε₂ of the transitions between bands is already over 1 at 0.3 eV, the lowest energy that is looked at, so no onset is given.", "At 633 nm, depending on the polarisation, it reflects 41% across c and 49% along c, a contrast of 8 points.", "The absorption of a small sphere of it in water has no strong, clear peak between 0.5 and 5 eV, but rises to 59 μm² per μm³ by 5 eV. The sphere's plasmon needs ε₁ near −3.5 and a small ε₂.", "From 1.24 eV to 1.55 eV, ε₁ is negative for one polarisation and positive for another, and that is the widest of several such stretches. But to count as hyperbolic it has to be larger in size than ε₂ in both, and no such range is 0.05 eV wide. Within that stretch it comes nearest at 1.38 eV, where ε is 1.5 + 19i across c and −3.7 + 23i along c."]}, "run_times": {"this_property": ["r²SCAN single point with independent-particle optics (10 atoms, 8×8×8 k-mesh, 150 bands, k·p interpolation between the k-points): 99 s on 4 vCPUs (AMD EPYC)."]}}